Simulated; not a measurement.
{"formula": "In2Se3", "space_group": "Cc", "property": "point defect", "of": {"defect": "F on Se's site", "site": ["Se", "4a", 0.1249, 0.4243, 0.3517]}, "method": {"name": "DD-RSH-CAM supercell at one k-point, with the atoms held where r²SCAN+rVV10 left them after a search in PBEsol, and corrected for its size", "program": "VASP 6.6.1, with our DFT code for the band gap and the permittivities, and pydefect 0.10.1 for the correction", "known_error": "Seventeen donors' levels were 0.19 eV from measured ones on average, but the six deeper than 0.1 eV were 0.4 off and the worst 1.7."}, "notes": ["Charges from +1 to −1 were calculated, in a supercell of 50 atoms whose images lie 11.6 Å apart. There, at one mean-value k-point, away from Γ, VASP relaxed 13 defect structures with PBEsol, and then, with r²SCAN+rVV10, the best at each charge that the defect held. A relaxation stops, often at its first step in the second functional, once it is predicted to gain under 4 meV more in the first or 8 meV in the second, and that gain is counted. One that runs out of steps may have up to 50 meV left. The size correction (after Kumagai and Oba) uses a static permittivity of 9.7 to 13.5 by axis. Of three sites it is on the one that is lowest at a charge of +1, by 0.66 and 0.72 eV in PBEsol. Its other charges were started only there, and on another site its levels may differ.", "VASP then ran DD-RSH-CAM on four of the defect's structures and on the perfect cell, with the atoms held. Those are the states that were stable in r²SCAN or might become so, and the hybrid hasn't tested any other charge. The valence-band top is the perfect cell's highest level, moved by r²SCAN's step from its k-point to the true top, and the gap of 1.8 eV is DD-RSH-CAM's by our DFT code. DD-RSH-CAM's share of exact exchange falls from 100% at short range to 14% at long range, which is the inverse of the crystal's electronic permittivity, and is half way between at 0.4 Å.", "Only the nearest neighbours are listed, so longer bonds may be left out."], "caution": "Some of these results are doubtful; see the notes after them.", "values": {"host_band_gap_eV": 1.81, "stable_charges": [1, -1], "further_charges_may_be_stable": true, "transition_levels": [{"charges": "+1/-1", "above_valence_band_eV": 1.68, "below_conduction_band_eV": 0.14}]}, "structure": {"cell": {"a": 7.093, "b": 12.275, "c": 7.077, "beta": 109.23}, "sites": [["In", "4a", 0, 0.0847, 0], ["In", "4a", 0.0281, 0.2558, 0.5036], ["Se", "4a", 0.1249, 0.4243, 0.3517], ["Se", "4a", 0.138, 0.2669, 0.8956], ["Se", "4a", 0.1781, 0.0801, 0.3912]], "relaxed_in": "r²SCAN+rVV10", "starting_structure": "a calculated one from the Alexandria database"}, "ground_state": {"method": "r²SCAN+rVV10", "program": "our DFT code", "energy_above_hull_meV_per_atom": 9, "magnetic_order": "none"}, "repeats": [{"of": "the study of a defect in DD-RSH-CAM", "report": ["Our DFT code repeated one DD-RSH-CAM run for each charge that counts, on the structure that was picked from VASP's runs, with its own PAW files. Counting from the valence-band top, it has (+1/−1) at 1.64 eV (1.68 eV). VASP's values are in brackets. The gap, the step from the supercell's k-point to the true valence-band top and the permittivity weren't repeated. Our DFT code's orbitals weren't examined, so VASP's runs decide which states count."], "run_times": {"this_calculation": ["Our DFT code, DD-RSH-CAM single point, 4 runs (50 atoms, 1 k-point): from 3.8 min to 19 min (spin-polarised) on 16 vCPUs, summing to 37 min.", "pydefect, finite-size charge corrections, 2 runs: 2 s each on 4 vCPUs (Intel Xeon).", "Our DFT code, r²SCAN+rVV10 single point with band energies (10 atoms, 4×4×4 k-mesh, bands at 26 k-points): 40 s on 4 vCPUs (Intel Xeon).", "Together these used 9.9 vCPU-hours."]}}], "notes_on_the_results": {"notes": ["As the Fermi level rises through the gap, the defect's charge goes from +1 to −1. (+1/−1) lies 1.68 eV above the valence-band top and 0.14 eV below the conduction-band bottom. It takes more than one electron at once (negative U), and there the charge 0 lies 0.12 eV higher by a hydrogen-like estimate.", "Counting from the valence-band top, the study from r²SCAN+rVV10's energies, in HSE06's gap of 1.5 eV, has (+1/0) at 1.27 eV; (0/−1) at 1.38 eV. That puts (+1/0) 0.21 eV and (0/−1) 0.11 eV below HSE06's conduction-band bottom. That study's energy at a charge of 0 isn't plain r²SCAN's, whose self-interaction tends to spread a carrier. The trapped electron's energy is taken from its orbital, as calculated in the same structure without that carrier. Not all of that study's levels are settled.", "At a charge of +1, it has 2 In at 2.15 Å, where Se had 2 In at 2.52 Å, and lies 1.1 Å off the site. At a charge of −1, it has 2 In at 2.04 to 2.38 Å, where Se had 2 In at 2.52 Å, and lies 1.0 Å off the site, and one In atom has moved 1.1 Å towards the defect's site.", "A charge of 0 came out stable in r²SCAN, and here its energy is only an estimate, so the level that skips it may be false.", "The remaining notes are on the crystal's structure and ground state.", "The crystal lies 9 meV per atom above another structure of this formula, one built by analogy with a form of In₂S₃, in space group I4_1/amd.", "At its size, the gap in r²SCAN+rVV10 is typically 20 to 40% too narrow, by our tests, and can be under half the real one."]}, "run_times": {"this_property": ["Our DFT code, r²SCAN DFPT permittivity and Born charges with their ground state (10 atoms, 100 k-points, further k-points of its own for the field's response): 90 s on 16 vCPUs (AMD EPYC).", "Our DFT code, RPA@r²SCAN dielectric matrix at one q-point with its ground state (10 atoms, 3 k-points, 1,214 empty bands, 150 eV screening cutoff): 64 s on 16 vCPUs (Intel Xeon).", "Our DFT code, DD-RSH-CAM single point (10 atoms, 4×4×4 k-mesh): 4.2 min on 16 vCPUs (Intel Xeon).", "Our DFT code, r²SCAN single point, 2 runs (10 atoms): 14 s (36 k-points) and 36 s (135 k-points) on 4 vCPUs (AMD EPYC).", "Our DFT code, r²SCAN single point with band energies, 2 runs (10 atoms, 36 k-points): 15 s (bands at 5 k-points) and 38 s (bands at 64 k-points) on 4 vCPUs (AMD EPYC).", "Our DFT code, HSE06 single point (10 atoms, 4×4×4 k-mesh): 2.8 min on 16 vCPUs (AMD EPYC).", "Our DFT code, r²SCAN single point with band energies (10 atoms, 4×4×4 k-mesh, bands at 4 k-points): 24 s on 4 vCPUs (AMD EPYC).", "Our DFT code, r²SCAN DFPT Γ-point phonons, permittivity and Born charges with their ground state (10 atoms, 100 k-points, further k-points of its own for the field's response): 2.2 min on 16 vCPUs (AMD EPYC).", "pydefect, finite-size charge corrections, 18 runs: 2 to 3 s each on 4 vCPUs, summing to 47 s.", "Its runs, timed or not, include those on the perfect crystal, and the semilocal search for the defect's structures."]}}